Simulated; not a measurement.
{"formula": "HfPd4Au5", "space_group": "P-1", "property": "Bader charges", "method": {"name": "r²SCAN, with Bader's analysis of the density", "program": "our DFT code", "known_error": "In our tests on over 100 crystals, our DFT code's and VASP's mean charges of an element differed by 0.01 e in the median, and by about 0.3 e at most, in perchlorates, where our DFT code's match a calculation with all the electrons."}, "notes": ["Sites are numbered by element in the order of the structure's list, and are given only where an element's atoms differ by 0.05 e or more.", "A Bader charge is not an oxidation state: in a salt it's usually smaller, and in an alloy it also counts how the atoms share the space.", "Our own script averages the atoms' charges, and gives any maximum of the density on a bond between two like atoms of a non-metal or metalloid to those atoms.", "Electrons between the atoms, as in an electride, count as an atom's unless the density has a maximum there.", "The values leave out spin–orbit coupling."], "structure": {"cell": {"a": 4.903, "b": 5.766, "c": 6.4, "alpha": 76.32, "beta": 75.04, "gamma": 75.07}, "sites": [["Hf", "1a", 0, 0, 0], ["Pd", "2i", 0.1951, 0.2921, 0.6092], ["Pd", "2i", 0.3949, 0.1003, 0.1991], ["Au", "1c", 0, 0.5, 0], ["Au", "2i", 0.2048, 0.8008, 0.599], ["Au", "2i", 0.3973, 0.6065, 0.1998]], "relaxed_in": "r²SCAN", "starting_structure": "a calculated one from the Alexandria database"}, "values": {"mean_charges_e": {"Hf": 1.94, "Pd": -0.15, "Au": -0.27}, "charges_of_unlike_sites_e": {"Pd1": -0.09, "Pd2": -0.21, "Au1": -0.32, "Au2": -0.27, "Au3": -0.24}, "mean_basin_volumes_Å3": {"Hf": 12.3, "Pd": 16.0, "Au": 18.0}}, "ground_state": {"method": "r²SCAN", "program": "our DFT code", "energy_above_hull_meV_per_atom": 37, "magnetic_order": "none"}, "run_times": {"this_property": ["Our DFT code, r²SCAN single point with Bader charges (10 atoms, 560 k-points): 32 s on 16 vCPUs (AMD EPYC)."]}}